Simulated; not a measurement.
{"formula": "CdS", "space_group": "F-43m", "property": "point defect", "of": {"defect": "interstitial Ta"}, "method": {"name": "r²SCAN supercell at one k-point, searched from several starting structures in PBEsol, relaxed in VASP, given its energies by single points in our DFT code, corrected for its size, and set against HSE06's band edges, with VASP's changes of energy in a larger supercell of 128 atoms", "program": "VASP 6.6.1 for the supercells' structures, with our DFT code for their energies, our DFT code for the band edges and the permittivity, and pydefect 0.10.1 for the correction", "known_error": "Twenty-nine levels of Ti to Cu, nearly all in tetrahedral semiconductors, were 0.2 eV from measured ones on average, but both in gaps of over 3.5 eV were 0.8 too high; formation energies were 0.5 eV off for Schottky and Frenkel pairs, nearly all in halides, and a like calculation of neutral oxygen vacancies was 0.8 eV off; those tests had no larger supercell and no 4d or 5d guest. All those tests but the oxygen vacancies' had VASP's energies for the supercells, and not our DFT code's. The cells weren't relaxed again in our DFT code, which would usually change the energies only slightly. A capture's relaxation and emission peak are more sensitive to that."}, "notes": ["Spin–orbit coupling is left out, though it is strong in the 5d shell of Ta, so any level or spin that involves that shell is less sure.", "The remaining notes are on the crystal's structure and ground state.", "The gap in r²SCAN is typically 20 to 30% too narrow, by our tests."], "caution": "Some of these results are doubtful; see the notes after them.", "values": {"host_band_gap_eV": 2.11, "stable_charges": [5, 4, 3, 2, 1, 0], "further_charges_may_be_stable": true, "transition_levels": [{"charges": "+5/+4", "above_valence_band_eV": 0.48, "below_conduction_band_eV": 1.63}, {"charges": "+4/+3", "above_valence_band_eV": 1.01, "below_conduction_band_eV": 1.1}, {"charges": "+3/+2", "above_valence_band_eV": 1.25, "below_conduction_band_eV": 0.86}, {"charges": "+2/+1", "above_valence_band_eV": 1.83, "below_conduction_band_eV": 0.28}, {"charges": "+1/0", "above_valence_band_eV": null, "below_conduction_band_eV": null}], "formation_energy_with_fermi_level_at_valence_band_top_eV": {"+5": -1.6, "+4": -1.12, "+3": -0.11, "+2": 1.14, "+1": 2.96, "0": null}, "formation_energy_with_fermi_level_in_mid_gap_eV": 3.05, "growth_for_these_energies": {"favours_the_defect": "most", "chemical_potentials_from_elements_at_0_K_eV": {"Ta": -0.64}, "in_equilibrium_with": ["elemental Cd", "solid Ta₅S₈ (structure by analogy)"]}, "unpaired_electrons": {"+5": 0, "+4": 1, "+3": null, "+2": 1, "+1": 2}, "capture_of_a_carrier": {"charge_before": 4, "captures": "electron", "zero_phonon_line_eV": 1.1, "relaxation_energy_eV": 0.34, "mean_phonon_energy_meV": 30, "huang_rhys_factor": null, "classical_barrier_to_nonradiative_capture_eV": null, "emission_peak_if_radiative_eV": 0.76, "emission_width_at_300_K_eV": 0.33}}, "structure": {"cell": {"a": 5.878}, "sites": [["Cd", "4a", 0, 0, 0], ["S", "4c", 0.25, 0.25, 0.25]], "relaxed_in": "r²SCAN", "starting_structure": "a measured one from the Crystallography Open Database"}, "ground_state": {"method": "r²SCAN", "program": "our DFT code", "energy_above_hull_meV_per_atom": 0, "magnetic_order": "none"}, "notes_on_the_results": {"notes": ["Charges from +5 to +1 were calculated, in a supercell of 54 atoms whose images lie 12.5 Å apart. There, at one mean-value k-point, away from Γ, VASP relaxed 25 defect structures with PBEsol, and then, with r²SCAN, the best at each charge that the defect held. A relaxation stops, often at its first step in the second functional, once it is predicted to gain under 4 meV more in the first or 8 meV in the second, and that gain is counted. One that runs out of steps may have up to 50 meV left. The size correction (after Kumagai and Oba) uses a static permittivity of 9.1.", "Aligned by the mean electrostatic potential, HSE06's valence-band top lies 0.38 eV below r²SCAN's, and its conduction-band bottom 0.20 eV above r²SCAN's, whose gap is 1.53 eV with the supercell's settings. Unless it is said below, a deep level stays put while those edges move, so its depth changes by that edge's shift.", "The formation energies and levels are from single points in our DFT code with r²SCAN, at the same k-point, on the structures that VASP relaxed: the perfect cell's and the defect's at charges of +5, +4, +3, +2 and +1. The elements' energies are our DFT code's too, as the chemical potentials are. The structures, the spins, the orbitals that decide which states count, the band masses, the changes in the larger supercell and the relaxation that follows a capture are VASP's. So are r²SCAN's own gap and band edges above.", "With r²SCAN, VASP also relaxed the states that are stable or nearly so in a larger supercell, of 128 atoms whose images lie 16.6 Å apart, and corrected them likewise. That changed their energies by −0.42 eV at +5, −0.24 eV at +4, −0.09 eV at +3, −0.02 eV at +2 and −0.10 eV at +1. The results include those changes, while the structures, the relaxation that follows a capture and any other state's energy are the first cell's. Counting from the valence-band top, the first cell alone gave (+5/+4) at 0.30 eV; (+4/+3) at 0.86 eV; (+3/+2) at 1.17 eV; (+2/+1) at 1.91 eV; (+1/0) not settled. A still larger cell might move (+5/+4) and (+4/+3) by up to as much again, either way.", "The level (+1/0) isn't given: a further electron may well be held like the one before it, but this method can't show how deeply. It isn't known whether the defect can turn negative.", "At a charge of +3, with two unpaired electrons and 79% of the atoms' spin on one Ta, it has 4 S at 2.41 to 2.49 Å. At a charge of +2, with one unpaired electron and 85% of the atoms' spin on one Ta, it has 3 S at 2.33 to 2.41 Å and 1 Cd at 2.63 Å, and one Cd atom has moved 1.4 Å away from it. At a charge of +4, with one unpaired electron and 79% of the atoms' spin on one Ta, it has 4 S at 2.35 to 2.38 Å. At a charge of +1, with two unpaired electrons and 86% of the atoms' spin on one Ta, it has 3 S at 2.44 Å and 1 Cd at 2.58 Å, and one Cd atom has moved 1.3 Å away from it. At a charge of +5, it has 4 S at 2.29 Å.", "From its element at 0 K, whatever else that would form, it costs 0.64 eV less.", "At a charge of +4 the defect can capture an electron from the conduction-band bottom, which frees 1.10 eV. The atoms then move, by 5.8 amu^½ Å in mass-weighted distance, and give 0.34 eV to phonons, so the emission peaks at 0.76 eV. Of that relaxation, 0.08 eV is the correction for the cell's size, mostly for the ions' polarisation beyond it. The motion and its forces are only those within the cell. By the forces that set off that motion, the phonons' mean energy is 30 meV. That makes the band 0.24 eV wide at half its height in the cold, and 0.33 eV at 300 K. The classical barrier to capture and the Huang–Rhys factor are too sensitive to the small forces that were left on the initial structure to be given. Any error in HSE06's gap passes into these energies. Stiff modes rule the phonons' mean energy, and far softer ones the atoms' motion, so a Huang–Rhys factor made from that energy couldn't be trusted. This isn't the light of a transition within Ta's own d or f shells, which wasn't calculated. In our tests in GaN, this method's emission peaks were 0.15 to 0.9 eV too low.", "Where Ta has a partly filled d or f shell, its levels are less sure, since r²SCAN misplaces such a shell. The spin isn't settled, since in the first supercell, with no unpaired electrons the charge of +3 lies only about 0.09 eV higher than with two. At a charge of +5 the correction for the cell's size is 5.1 eV. It takes the charge as a point, and hasn't been tested here at so high a charge, so what rests on that state is less sure than usual.", "These numbers aren't settled, and are only for information. With the Fermi level at the valence-band top, the formation energy came out at 5.04 eV or less at a charge of 0. A bound isn't a run's energy, but that of the next charge with a weakly bound carrier added.", "With the Fermi level less than 0.32 eV above the valence-band top its energy is below zero, so it would form until it had pushed the Fermi level back.", "The size correction reaches 5.1 eV in the first supercell, so the energy at a charge of +5, +4 and +3 is less sure. The charge +3 is stable by only 0.12 eV, which is within this method's error, so it may not be stable at all. Each charge's spin was chosen at a k-point that splits degenerate levels, and in PBEsol unless another came close there, so a higher one may be the true one. Only its likeliest places were calculated, so a lower one may have been missed. Only the nearest neighbours are listed, so longer bonds may be left out.", "Another form of this crystal is 3 meV per atom lower, so this one may be unstable to a distortion that this supercell can't hold.", "The functionals r²SCAN, HSE06 and DD-RSH-CAM agree that this defect can turn positive (a donor level), and that it is stable at a charge of +5, +4, +3, +2, +1 and 0. A level counts here however deep it is, and needn't dope the crystal. Further charges may be stable in each. Of the levels that can be compared, (+3/+2) differs most: r²SCAN, HSE06 and DD-RSH-CAM put it 59%, 65% and 74% of the way up their gaps, and differ by 15% of the gap. Levels that aren't settled in r²SCAN, HSE06 or DD-RSH-CAM are left out of this comparison, and the functionals may differ more on those. These results aren't independent: each hybrid starts from r²SCAN's structures and spins and tries no other charge, and r²SCAN takes HSE06's band edges. The programs differ too, since r²SCAN's energies are our DFT code's and a hybrid's are VASP's, which can account for part of any disagreement. In r²SCAN, the two programs put this defect's levels up to 0.04 eV apart, or 1.9% of the gap."]}, "run_times": {"this_property": ["Our DFT code, r²SCAN single point, 7 runs: from 3 s (2 atoms, 6×6×6 k-mesh) to 71 s (55 atoms, 1 k-point, spin-polarised, charged cell) on 4 vCPUs, summing to 5.2 min.", "Our DFT code, HSE06 single point (2 atoms, 6×6×6 k-mesh): 4 s on 16 vCPUs (AMD EPYC).", "Our DFT code, r²SCAN single point with band energies (2 atoms, 7×7×7 k-mesh, bands at 4 k-points): 4 s on 4 vCPUs (AMD EPYC).", "Our DFT code, r²SCAN DFPT Γ-point phonons, permittivity and Born charges with their ground state (2 atoms, 7×7×7 k-mesh, 9×9×9 k-mesh for the density and further k-points of its own for the field's response): 11 s on 4 vCPUs (AMD EPYC).", "pydefect, finite-size charge corrections, 39 runs: 1 to 4 s each on 4 vCPUs (AMD EPYC), summing to 1.8 min.", "Its runs, timed or not, include those on the perfect crystal, and any on an element, but not those behind its hull of competing phases."]}}